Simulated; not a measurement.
{"formula": "BaLaIn4", "space_group": "F-43m", "property": "relaxed structure and formation energy", "method": {"name": "r²SCAN", "program": "dft", "known_error": "On alloys and other crystals with few anions or none in our tests, it missed measured formation enthalpies by 0.05 eV per atom and volumes by 1.5% on average. Its competing phases and elements may have used any of our builds. Put on one zero, their energies agreed within 0.13 meV per atom in nine of ten, but about one magnetic run in fifty ended in another state."}, "notes": ["A learned potential took the relaxation's first steps, and DFT finished it. No distortion of lower symmetry was looked for, except any that an order of spins or orbitals brings, so the crystal may be unstable against one.", "The hull is built from a list of measured and predicted phases of these elements, in the same method. Most of those were relaxed by a learned potential and then loosely by DFT, which in a few left the potential's cell as it was.", "The states at the Fermi level are averaged over about 0.1 eV.", "The formation energy is relative to bcc Ba, double hcp La and tetragonal In.", "Our list of phases has no other structure of this formula, so none was compared."], "structure": {"cell": {"a": 8.856}, "sites": [["Ba", "4a", 0, 0, 0], ["La", "4c", 0.25, 0.25, 0.25], ["In", "16e", 0.6247, 0.6247, 0.6247]], "relaxed_in": "r²SCAN", "before_relaxation": {"source": "a calculated one from the Alexandria database", "space_group": "F-43m", "cell": {"a": 8.903}, "sites": [["Ba", "4a", 0, 0, 0], ["La", "4c", 0.25, 0.25, 0.25], ["In", "16e", 0.6246, 0.6246, 0.6246]]}}, "values": {"formation_energy_eV_per_atom": -0.573, "energy_above_hull_meV_per_atom": 90, "cohesive_energy_eV_per_atom": 3.17, "band_gap_eV": 0.0, "states_at_fermi_level_per_eV_per_atom": 0.48, "unenhanced_sommerfeld_coefficient_mJ_per_K2_per_mol_of_atoms": 1.14, "density_g_per_cm3": 7.03, "volume_Å3_per_atom": 28.94, "magnetic_order": "none", "dimensions_of_bonding": 3, "is_polar": false, "nearest_neighbours_Å": {"In–In": 3.12, "Ba–In": 3.67, "La–In": 3.67}, "neighbours": {"Ba": "12 In at 3.67 Å and 4 La at 3.83 Å", "La": "12 In at 3.67 Å and 4 Ba at 3.83 Å", "In": "6 In (3 at 3.12 and 3 at 3.14 Å), 3 La at 3.67 Å and 3 Ba at 3.67 Å [icosahedron]"}, "lowest_mixture_of_other_formulas": [{"formula": "BaIn2", "space_group": "Imma", "share_of_atoms": 0.5, "formation_energy_eV_per_atom": -0.655, "structure_is_from": "the Materials Project"}, {"formula": "LaIn2", "space_group": "Imma", "share_of_atoms": 0.5, "formation_energy_eV_per_atom": -0.67, "structure_is_from": "the Materials Project"}], "energy_above_that_mixture_meV_per_atom": 90}, "notes_on_the_results": {"notes": ["No lower state came from starting with parallel or opposed spins."]}, "run_times": {"relaxation_and_ground_state": ["The learned potential PET-MAD, first guess at the structure, which DFT may not use (6 atoms): 11 s on 4 vCPUs (AMD EPYC).", "r²SCAN single point, 7 runs: from 7 s (6 atoms, 6×6×6 k-mesh, light settings) to 22 s (12 atoms, 108 k-points, spin-polarised, light settings) on 4 vCPUs (AMD EPYC), summing to 91 s.", "r²SCAN relaxation (6 atoms, 6×6×6 k-mesh, 4 steps): 12 s on 4 vCPUs (AMD EPYC).", "r²SCAN single point with band energies (6 atoms, 7×7×7 k-mesh, bands at 68 k-points): 14 s on 4 vCPUs (AMD EPYC).", "Together these used 8.5 vCPU-minutes."]}}